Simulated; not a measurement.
{"conductor": "MoP (WC type)", "space_group": "P-6m2 (187)", "shape": "a free-standing wire along [0001]", "atoms_in_the_bare_cut's_repeat": "Mo5P5", "nominal_diameter_nm_at_r²SCAN's_lattice": 0.76, "series": ["The wires of MoP (WC type) along [0001]", "Conductors' bare wires of about 0.8 nm in diameter"], "about": "The ballistic conductance counts the channels that are open along the current, with the atoms at rest. It's the most that this perfect periodic structure could pass, with ideal contacts, and isn't a resistivity: a real line conducts far less once it's longer than a mean free path, and roughness can scatter its surface's states most.", "method": "Plane-wave PAW DFT in VASP, in r²SCAN, PBEsol, RPBE and PBEsol+SOC, at 450 eV, with the datasets P and Mo_pv, about 11 Å of vacuum and no dipole correction. The structure is r²SCAN's, and in PBEsol and RPBE it's scaled evenly to that method's own bulk volume, without being relaxed again. PBEsol+SOC adds spin–orbit coupling to PBEsol's converged potential from a run with no spin, without further self-consistency. The self-consistent run, which gives the work function, has a Gaussian smearing of 0.06 eV, and k-points that span 60 Å or more. In its fixed potential we took the bands and their slopes at 85 k-points in r²SCAN, on a mesh that is 6 times as fine near the Fermi level. Our own script then continued each level linearly across its cell of that mesh, found the chemical potential at 300 K, and averaged the number of open channels over the electrons' energies. The bulk's values are calculated likewise, along the same direction. The nominal diameter and cross-section are those of a cylinder that holds the conductor's atoms at the bulk's mean volume for an atom. The excess energy is at 0 K, over as much of the bulk crystal as its atoms make. 1 fΩ m² is 10⁻¹⁵ Ω m², and one quantum is 77.5 µS.", "structure_found_by": "Of the round cuts of about this diameter through the crystal, we took the one that breaks the fewest bonds for its girth and keeps near the formula, by a count of bonds and not by DFT. It keeps r²SCAN's bulk lattice along its axis, in the shortest repeat. PBEsol relaxed all its atoms, both as cut and from a shaken start with no symmetry. The shaken one ended no lower, to within 5 meV, so r²SCAN then relaxed the other. Longer repeats and other packings weren't searched, so it needn't be the lowest form, and a real wire might reconstruct or break up. r²SCAN's relaxation has 0.1 eV of smearing, and k-points that span 40 Å or more. With those it also tried a start with parallel moments and one with mixed signs. No moment of 0.1 μB stayed that lowers the cell by 3 meV. r²SCAN's final run at that structure had no spin and a conductance along [0001] of 0.668 per fΩ m². Another start ended 7 meV lower, with a largest moment of 0.24 μB and a conductance along [0001] of 0.58 per fΩ m². On k-points that span 150 Å, a new start gained 5.7 meV at best. We then relaxed it once more, from that other start, with those k-points and the final run's smearing, and with each stage taking the last one's density. It then lay 7 meV below the first of those two states. The results are all at this last structure, where the other methods start from its moments, and take a start from larger ones only if it ends over 3 meV lower. Another magnetic order may be lower still.", "tests": "Our sums gave free electrons' exact conductance within 1% in one, two and three dimensions, but they can miscount at a node or a small gap, usually upwards, unless the mesh there is very fine. Several metals' bulk conductances are within about 1% of those that a second code, our DFT code, gave by another method, and CoSi's and CuAl2's within 3%. A finer mesh moved most tested bulks' by at most about 1%. In six wires, of Cu, Ru, Mo, NiAl, CoSi and NbAs, a cutoff of 600 eV, 5 Å more vacuum or denser k-points in the self-consistent run moved r²SCAN's conductance by at most 1.3%, its excess energy by 0.2% and its work function by 0.09 eV (2%). Two other settings matter more. ", "lab_check": "The conductance hasn't been checked against measurements. The work functions missed our check, on 24 clean faces of ten elements, in films of 1.5 nm or more, against Derry, Kern and Worth's recommended values (as arXiv:1902.07811 quotes them). On average r²SCAN's were 0.28 eV (5.9%) off, PBEsol's 0.20 eV (4.2%) and RPBE's 0.41 eV (8.7%), mostly too low, where our mark was 5%. Their changes between faces were 38 to 43% off, against a mark of 35%, though about 89% had the right sign.", "doubts": ["Some of these results are doubtful; see the notes after them."], "results": {"r²SCAN": {"ballistic_conductance_along": {"[0001]": {"in_quanta_of_2e2_over_h": 3.36, "per_area_of_the_cross_section_per_fOhm_m2": 0.574, "the_bulk's_per_fOhm_m2": 0.734, "over_the_bulk's": 0.781, "quanta_with_the_chemical_potential_shifted_by_eV": {"-0.2": 4.17, "-0.1": 3.56, "+0.1": 2.59, "+0.2": 2.64}, "percent_in_the_up_spin": 55, "conductivity_over_the_bulk's_if_all_states_had_one_lifetime": 0.576}}, "density_of_states_at_the_chemical_potential_per_eV_and_atom_of_the_conductor": 0.311, "the_bulk's_density_of_states": 0.369, "work_function_eV": 4.28, "excess_energy_eV_per_atom": 0.986, "excess_energy_per_nominal_surface_J_m2": 2.08, "moments_in_the_atoms'_spheres_muB": {"least": -0.01, "most": 0.24, "sum": 0.41}}, "PBEsol": {"lengths_scaled_by": 0.993, "ballistic_conductance_along": {"[0001]": {"in_quanta_of_2e2_over_h": 3.61, "per_area_of_the_cross_section_per_fOhm_m2": 0.626, "the_bulk's_per_fOhm_m2": 0.758, "over_the_bulk's": 0.826, "quanta_with_the_chemical_potential_shifted_by_eV": {"-0.2": 3.86, "-0.1": 3.55, "+0.1": 2.55, "+0.2": 2.55}, "percent_in_the_up_spin": 53, "conductivity_over_the_bulk's_if_all_states_had_one_lifetime": 0.538}}, "density_of_states_at_the_chemical_potential_per_eV_and_atom_of_the_conductor": 0.601, "the_bulk's_density_of_states": 0.384, "work_function_eV": 4.33, "excess_energy_eV_per_atom": 1.067, "excess_energy_per_nominal_surface_J_m2": 2.28, "moments_in_the_atoms'_spheres_muB": {"least": 0.0, "most": 0.08, "sum": 0.14}}, "RPBE": {"lengths_scaled_by": 1.0061, "ballistic_conductance_along": {"[0001]": {"in_quanta_of_2e2_over_h": 3.51, "per_area_of_the_cross_section_per_fOhm_m2": 0.593, "the_bulk's_per_fOhm_m2": 0.737, "over_the_bulk's": 0.805, "quanta_with_the_chemical_potential_shifted_by_eV": {"-0.2": 3.84, "-0.1": 3.61, "+0.1": 2.5, "+0.2": 2.58}, "percent_in_the_up_spin": 54, "conductivity_over_the_bulk's_if_all_states_had_one_lifetime": 0.551}}, "density_of_states_at_the_chemical_potential_per_eV_and_atom_of_the_conductor": 0.494, "the_bulk's_density_of_states": 0.408, "work_function_eV": 4.16, "excess_energy_eV_per_atom": 0.82, "excess_energy_per_nominal_surface_J_m2": 1.71, "moments_in_the_atoms'_spheres_muB": {"least": 0.0, "most": 0.14, "sum": 0.24}}, "PBEsol+SOC": {"lengths_scaled_by": 0.993, "ballistic_conductance_along": {"[0001]": {"in_quanta_of_2e2_over_h": 3.62, "per_area_of_the_cross_section_per_fOhm_m2": 0.627, "the_bulk's_per_fOhm_m2": 0.757, "over_the_bulk's": 0.828, "quanta_with_the_chemical_potential_shifted_by_eV": {"-0.2": 3.85, "-0.1": 3.48, "+0.1": 2.48, "+0.2": 2.56}, "conductivity_over_the_bulk's_if_all_states_had_one_lifetime": 0.518}}, "density_of_states_at_the_chemical_potential_per_eV_and_atom_of_the_conductor": 0.662, "the_bulk's_density_of_states": 0.385}}, "agreement_on_the_conductance_per_area": {"[0001]": {"range_across_methods_as_percent_of_their_mean": 9, "it_is": "below the bulk's in every method"}}, "inside_the_wire": {"about": "In r²SCAN. The shares of the conductance along [0001] weigh each state by its projections on the atoms' spheres, which favour d orbitals.", "a_bond_joins_atoms_of_the_ideal_cut_within_A": 2.94, "percent_of_the_bulk's_bonds_lost": 27, "mean_change_in_a_bond's_length_percent": 1.4, "widest_distance_across_between_nuclei_A": 7.4, "percent_of_atoms_that_lost_a_bond": 80, "percent_of_the_conductance_on_those": 80}, "structure_in_r²SCAN": {"repeat_A": [[3.1801, 0.0, 0.0]], "currents'_directions": {"[0001]": [1.0, 0.0, 0.0]}, "atoms_A": [["Mo", 0.0, 3.564, 7.167], ["P", 1.59, 5.259, 8.146], ["P", 1.59, 1.864, 8.062], ["P", 1.59, 3.488, 5.247], ["Mo", 0.0, 6.531, 6.867], ["Mo", 0.0, 4.787, 9.887], ["Mo", 0.0, 2.498, 9.841], ["Mo", 0.0, 5.347, 4.907], ["P", 1.59, 3.608, 11.462], ["P", 1.59, 7.305, 5.058]], "their_moments_muB": [0.24, -0.01, 0.0, 0.0, 0.04, 0.04, 0.06, 0.06, -0.01, -0.01]}, "notes_on_the_results": {"doubts": ["It has moments in r²SCAN, unlike the bulk in these runs. r²SCAN tends to overestimate a metal's moments, so they may be too large or spurious.", "The methods differ by over half on the largest moment, which is part of their spread.", "In r²SCAN two starts ended in different states of the spins, and this is the lowest that we found.", "PBEsol's state has some spin, which PBEsol+SOC leaves out, so their difference needn't have the size, or even the sign, of spin–orbit coupling's own effect."]}, "run_times": ["r²SCAN relaxation of a bulk crystal, in VASP, 2 runs (2 atoms): 23 to 80 s each on 16 vCPUs (AMD EPYC).", "r²SCAN bands of a bulk crystal, in VASP (2 atoms): 307 s on 16 vCPUs (AMD EPYC).", "PBEsol relaxation of a bulk crystal, in VASP, 2 runs (2 atoms): 12 to 25 s each on 16 vCPUs (AMD EPYC).", "PBEsol bands of a bulk crystal, in VASP (2 atoms): 85 s on 16 vCPUs (Intel Xeon).", "RPBE relaxation of a bulk crystal, in VASP, 2 runs (2 atoms): 9 to 28 s each on 16 vCPUs (AMD EPYC).", "RPBE bands of a bulk crystal, in VASP (2 atoms): 112 s on 16 vCPUs (AMD EPYC).", "PBEsol bands with spin–orbit coupling of a bulk crystal, in VASP (2 atoms): 344 s on 16 vCPUs (AMD EPYC).", "PBEsol relaxation of a wire, in VASP, 2 runs (10 atoms): 278 to 322 s each on 16 vCPUs (AMD EPYC, Intel Xeon).", "r²SCAN relaxation of a wire, in VASP (10 atoms): 168 s on 16 vCPUs (AMD EPYC).", "r²SCAN single point of a wire, in VASP, 7 runs (10 atoms): 185 to 867 s each on 16 vCPUs (AMD EPYC, Intel Xeon).", "r²SCAN bands of a wire, in VASP, 2 runs (10 atoms): 910 to 1,721 s each on 16 vCPUs (AMD EPYC, Intel Xeon).", "r²SCAN single point of a bulk crystal, in VASP (2 atoms): 42 s on 16 vCPUs (AMD EPYC).", "PBEsol bands of a wire, in VASP, 2 runs (10 atoms): 389 to 661 s each on 16 vCPUs (AMD EPYC, Intel Xeon).", "PBEsol single point of a bulk crystal, in VASP (2 atoms): 14 s on 16 vCPUs (AMD EPYC).", "RPBE bands of a wire, in VASP, 2 runs (10 atoms): 402 to 729 s each on 16 vCPUs (AMD EPYC, Intel Xeon).", "RPBE single point of a bulk crystal, in VASP (2 atoms): 13 s on 16 vCPUs (AMD EPYC).", "PBEsol bands with spin–orbit coupling of a wire, in VASP, 2 runs (10 atoms): 1,257 to 1,371 s each on 16 vCPUs (AMD EPYC, Intel Xeon).", "r²SCAN relaxation and then bands of a wire, in VASP (10 atoms): 3,353 s on 16 vCPUs (Intel Xeon).", "PBEsol single point of a wire, in VASP (10 atoms): 130 s on 16 vCPUs (Intel Xeon).", "RPBE single point of a wire, in VASP (10 atoms): 240 s on 16 vCPUs (Intel Xeon)."]}